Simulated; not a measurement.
{"formula": "Ba3Sc4O9", "space_group": "R-3", "property": "Seebeck coefficient against doping and temperature", "of": {"carriers": "electrons"}, "method": {"name": "Boltzmann equation at a constant relaxation time, on r²SCAN's bands with spin–orbit coupling", "program": "The DFT code and BoltzTraP2 26.3.1", "known_error": "In our only tests with gaps over 1 eV in r²SCAN, on three oxides and TiCoSb, whose gaps reach 2.2 eV, it fell short of all 14 measured coefficients, typically by a third."}, "notes": ["BoltzTraP2 interpolated the bands from 160 k-points that symmetry leaves distinct, and misses further points near the edges by about 3 meV.", "Each mass is that of one parabolic band with as many electrons and the same conductivity or Seebeck coefficient.", "The values without an axis are for grains of all orientations side by side.", "While one sign of carrier conducts, the coefficient depends on how the relaxation time changes with energy, and not on its length. The second set of values has scattering in proportion to the density of states, which in doped crystals missed measurements by more, nearly always falling short, and sometimes had the wrong sign.", "The highest power factor is sought among the dopings of 10¹⁷ to 10²¹ per cm³ that give the coefficient the carriers' own sign, and leave the Fermi level within 0.5 eV of the gap.", "Doping only moves the Fermi level in the static crystal's bands, which is crude at 10²¹ per cm³. Phonon drag and polarons are left out, and whether the crystal can be so doped or so heated isn't calculated.", "The remaining notes are on the crystal's structure and ground state.", "The gap in r²SCAN is typically 20 to 30% too narrow, by our tests."], "structure": {"cell": {"a": 5.791, "c": 23.806}, "sites": [["Ba", "3a", 0, 0, 0], ["Ba", "6c", 0, 0, 0.4213], ["Sc", "6c", 0, 0, 0.1577], ["Sc", "6c", 0, 0, 0.2821], ["O", "9e", 0.5, 0, 0], ["O", "18f", 0.011, 0.4824, 0.4438]], "relaxed_in": "r²SCAN", "starting_structure": "a guess, made by putting other elements into another crystal's structure, and relaxing or resizing it with learned potentials"}, "values": {"net_doping_per_cm3": [1e+18, 1e+19, 1e+20, 1e+21], "seebeck_coefficient_microvolt_per_K": {"300 K": [-700, -502, -306, -123], "600 K": [-760, -561, -363, -164], "900 K": [-787, -589, -390, -190]}, "seebeck_coefficient_with_scattering_by_density_of_states_microvolt_per_K": {"300 K": [-645, -447, -253, -90], "600 K": [-729, -531, -333, -143], "900 K": [-773, -575, -377, -184]}, "seebeck_coefficient_by_axis_microvolt_per_K": {"a": {"300 K": [-692, -493, -297, -116], "600 K": [-753, -554, -356, -158], "900 K": [-786, -588, -390, -192]}, "c": {"300 K": [-709, -510, -314, -129], "600 K": [-766, -567, -369, -169], "900 K": [-788, -590, -391, -190]}}, "conductivity_over_relaxation_time_1e18_per_ohm_m_s": {"300 K": [0.012, 0.12, 1.2, 11], "600 K": [0.0094, 0.093, 0.93, 8.4], "900 K": [0.0073, 0.073, 0.72, 6.6]}, "conductivity_over_relaxation_time_by_axis_1e18_per_ohm_m_s": {"a": {"300 K": [0.0094, 0.093, 0.92, 7.8], "600 K": [0.0067, 0.067, 0.66, 5.8], "900 K": [0.0051, 0.051, 0.51, 4.6]}, "c": {"300 K": [0.018, 0.18, 1.8, 17], "600 K": [0.015, 0.15, 1.5, 13], "900 K": [0.012, 0.12, 1.2, 11]}}, "fermi_level_above_the_conduction_band_bottom_eV": {"300 K": [-0.15, -0.09, -0.03, 0.05], "600 K": [-0.35, -0.23, -0.11, 0.02], "900 K": [-0.58, -0.4, -0.22, -0.02]}, "conductivity_mass_in_electron_masses": {"300 K": [2.3, 2.3, 2.3, 2.6], "600 K": [3.0, 3.0, 3.0, 3.4], "900 K": [3.9, 3.9, 3.9, 4.3]}, "seebeck_mass_in_electron_masses": {"300 K": [5.0, 5.0, 4.9, 4.6], "600 K": [3.9, 3.9, 3.9, 3.5], "900 K": [3.2, 3.2, 3.2, 2.9]}, "highest_power_factor_over_relaxation_time_1e10_W_per_m_K2_s": {"300 K": 18, "600 K": 23, "900 K": 24}, "doping_at_that_power_factor_per_cm3": {"300 K": 6e+20, "600 K": 7e+20, "900 K": 1e+21}, "seebeck_coefficient_at_that_power_factor_microvolt_per_K": {"300 K": -163, "600 K": -191, "900 K": -194}, "gap_of_these_bands_eV": 4.1}, "ground_state": {"method": "r²SCAN", "program": "dft", "energy_above_hull_meV_per_atom": 0, "magnetic_order": "none"}, "notes_on_the_results": {"notes": ["The bands have a gap of 4.10 eV, against a gap of 4.10 eV without spin–orbit coupling.", "Within 0.3 eV of their bottom, the conduction bands have minima at the zone-boundary point k = (0.5, 0, 0.5) (3 valleys), at Γ (one valley, 0.04 eV higher) and at a point near k = (0.15, 0.06, 0.26) (one valley, 0.29 eV higher). Here k is in the reciprocal axes of the conventional cell. Valleys with a barrier of under 15 meV between them count as one."]}, "run_times": {"this_property": ["r²SCAN+SOC single point with band energies, 3 runs (16 atoms, 49 k-points): from 7 s (bands at 3 k-points) to 47 s (bands at 158 k-points) on 16 vCPUs (AMD EPYC), summing to 69 s.", "BoltzTraP2, band interpolation and Boltzmann transport (16 atoms, 17 bands, 160 irreducible k-points): 8 s on 4 vCPUs (AMD EPYC).", "BoltzTraP2, band interpolation and search for valleys (16 atoms, 17 bands, 160 irreducible k-points): 4 s on 4 vCPUs (AMD EPYC).", "Together these used 19 vCPU-minutes."]}}